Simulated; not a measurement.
{"formula": "ZnBeGe2N4", "space_group": "I-4", "property": "point defect", "of": {"defect": "Mn on Zn's site"}, "method": {"name": "r²SCAN supercell at one k-point, searched from several starting structures in PBEsol, corrected for its size, and set against HSE06's band edges", "program": "VASP 6.6.1, with our DFT code for the band edges and the permittivity, and pydefect 0.10.1 for the correction", "known_error": "Twenty-nine levels of Ti to Cu, nearly all in tetrahedral semiconductors, were 0.2 eV from measured ones on average, but both in gaps of over 3.5 eV were 0.8 too high; formation energies were 0.5 eV off for Schottky and Frenkel pairs, nearly all in halides, and a like calculation of neutral oxygen vacancies was 0.8 eV off."}, "notes": ["Charges from +3 to −1 were calculated, in a supercell of 80 atoms whose images lie 9.7 Å apart. There, at one mean-value k-point, away from Γ, VASP relaxed 23 defect structures with PBEsol, and then, with r²SCAN, the best at each charge that the defect held. A relaxation stops, often at its first step in the second functional, once it is predicted to gain under 4 meV more in the first or 8 meV in the second, and that gain is counted. One that runs out of steps may have up to 50 meV left. The size correction (after Kumagai and Oba) uses a static permittivity of 9.7 to 9.8 by axis.", "The remaining notes are on the crystal's structure and ground state.", "The gap in r²SCAN is typically 20 to 30% too narrow, by our tests."], "caution": "Some of these results are doubtful; see the notes after them.", "structure": {"cell": {"a": 4.352, "c": 8.648}, "sites": [["Zn", "2a", 0, 0, 0], ["Be", "2c", 0, 0.5, 0.25], ["Ge", "2b", 0, 0, 0.5], ["Ge", "2d", 0, 0.5, 0.75], ["N", "8g", 0.2286, 0.2429, 0.3658]], "relaxed_in": "r²SCAN", "starting_structure": "a calculated one from the Open Quantum Materials Database"}, "values": {"host_band_gap_eV": 3.83, "stable_charges": [3, 2, 1, 0], "transition_levels": [{"charges": "+3/+2", "above_valence_band_eV": 0.2, "below_conduction_band_eV": 3.63}, {"charges": "+2/+1", "above_valence_band_eV": 0.53, "below_conduction_band_eV": 3.3}, {"charges": "+1/0", "above_valence_band_eV": 1.23, "below_conduction_band_eV": 2.6}], "formation_energy_with_fermi_level_at_valence_band_top_eV": {"+3": -1.23, "+2": -1.03, "+1": -0.5, "0": 0.72, "-1": 5.01}, "formation_energy_with_fermi_level_in_mid_gap_eV": 0.72, "growth_for_these_energies": {"chemical_potentials_from_elements_at_0_K_eV": {"Mn": -0.53, "Zn": 0.0}, "in_equilibrium_with": ["the phases into which the crystal would decompose, in its place", "elemental Ge", "elemental Zn", "solid ZnGeN₂ from the Materials Project", "solid Mn₃N₂ from the Materials Project"]}, "unpaired_electrons": {"+3": 2, "+2": 3, "+1": 4, "0": 5}, "capture_of_a_carrier": {"charge_before": 1, "captures": "electron", "zero_phonon_line_eV": 2.6, "relaxation_energy_eV": 0.58, "mean_phonon_energy_meV": 78, "huang_rhys_factor": null, "classical_barrier_to_nonradiative_capture_eV": null, "emission_peak_if_radiative_eV": 2.02, "emission_width_at_300_K_eV": 0.53}}, "ground_state": {"method": "r²SCAN", "program": "our DFT code", "energy_above_hull_meV_per_atom": 38, "magnetic_order": "none"}, "notes_on_the_results": {"notes": ["Aligned by the mean electrostatic potential, HSE06's valence-band top lies 0.63 eV below r²SCAN's, and its conduction-band bottom 0.23 eV above r²SCAN's, whose gap is 2.96 eV with the supercell's settings. Unless it is said below, a deep level stays put while those edges move, so its depth changes by that edge's shift.", "No negative state was found to be stable in the gap (though the crossing (0/−1) lies only 0.46 eV inside the conduction band).", "At a charge of +3, with two unpaired electrons and 86% of the atoms' spin on one Mn, it has 4 N at 1.81 Å, where Zn had 4 N at 2.00 Å. At a charge of +2, with three unpaired electrons and 91% of the atoms' spin on one Mn, it has 4 N at 1.88 Å, where Zn had 4 N at 2.00 Å. At a charge of +1, with four unpaired electrons and 96% of the atoms' spin on one Mn, it has 4 N at 1.96 Å, where Zn had 4 N at 2.00 Å. At a charge of 0, with five unpaired electrons and 94% of the atoms' spin on one Mn, it has 4 N at 2.04 Å, where Zn had 4 N at 2.00 Å.", "By these energies the crystal can't form from N₂ at 1000 K and 1 bar (−1.03 eV for N), so, of the growths that its competing phases allow, the one that needs the least of that gas is taken, whether or not it is the best. These energies put the crystal 38 meV per atom above its competing phases of other formulas, so it is taken as level with them, which narrows the chemical potentials' range or fixes them.", "At a charge of +1 the defect can capture an electron from the conduction-band bottom, which frees 2.60 eV. The atoms then move, by 1.2 amu^½ Å in mass-weighted distance, and give 0.58 eV to phonons, so the emission peaks at 2.02 eV. Of that relaxation, 0.18 eV is the correction for the cell's size, mostly for the ions' polarisation beyond it. The motion and its forces are only those within the cell. By the forces that set off that motion, the phonons' mean energy is 78 meV. That makes the band 0.50 eV wide at half its height in the cold, and 0.53 eV at 300 K. The classical barrier to capture and the Huang–Rhys factor are too sensitive to the small forces that were left on the initial structure to be given. Any error in HSE06's gap passes into these energies. Stiff modes rule the phonons' mean energy, so a Huang–Rhys factor made from it would be a lower bound. This isn't the light of a transition within Mn's own d or f shells, which wasn't calculated. In our tests in GaN, this method's emission peaks were 0.15 to 0.9 eV too low.", "Where Mn has a partly filled d or f shell, its levels are less sure, since r²SCAN misplaces such a shell. That near the valence-band top, and at so high a charge, (+3/+2) may not lie in the gap at all, given the error of the correction for the cell's size.", "Elemental Mn is taken as antiferromagnetic, body-centred cubic δ-Mn. That came out below α-Mn, the real form at room temperature, in the collinear magnetic orders that we calculated. With the Fermi level less than 0.52 eV above the valence-band top its energy is below zero, so it would form until it had pushed the Fermi level back.", "The size correction reaches 2.1 eV, so the energy at a charge of +3 is less sure. The level (+3/+2) lies inside r²SCAN's own valence band, and would leave the gap if it moved with that edge to HSE06's. The level (+2/+1) lies inside r²SCAN's own valence band, and would leave the gap if it moved with that edge to HSE06's. Only the nearest neighbours are listed, so longer bonds may be left out. HSE06 often makes so wide a gap too narrow, by a few tenths of an eV or, in the widest, by over 2 eV, so levels may lie further from one edge or both than is given, and one just inside the true gap may be missed. The edges' error also passes into the formation energies of charged states, and of those with a shallow or localised carrier."]}, "run_times": {"this_property": ["Our DFT code, r²SCAN single point (8 atoms, 128 k-points): 4 s on 4 vCPUs (AMD EPYC 9R45).", "Our DFT code, HSE06 single point (8 atoms, 128 k-points): 15 s on 16 vCPUs (AMD EPYC).", "Our DFT code, r²SCAN single point with band energies (8 atoms, 245 k-points, bands at 4 k-points): 8 s on 4 vCPUs (AMD EPYC).", "Our DFT code, r²SCAN DFPT Γ-point phonons, permittivity and Born charges with their ground state (8 atoms, 6×6×6 k-mesh, further k-points of its own for the field's response): 18 s on 16 vCPUs (AMD EPYC).", "pydefect, finite-size charge corrections, 23 runs: 2 s each on 4 vCPUs (AMD EPYC), summing to 46 s.", "Its runs, timed or not, include those on the perfect crystal, and any on an element, but not those behind its hull of competing phases."]}}